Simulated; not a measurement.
{"formula": "AgInS2", "space_group": "Pna2_1", "property": "point defect", "of": {"defect": "Ag vacancy"}, "method": {"name": "HSE06 supercell at one k-point, with the atoms held where r²SCAN left them after a search in PBEsol, and corrected for its size", "program": "VASP 6.6.1, with our DFT code for the band gap and the permittivities, and pydefect 0.10.1 for the correction", "known_error": "This sort of defect wasn't checked systematically, but donors' levels deeper than 0.1 eV were 0.3 eV from measured ones on average, and anion vacancies' 0.5 eV."}, "notes": ["Charges from +1 to −1 were calculated, in a supercell of 48 atoms whose images lie 9.8 Å apart. There, at one mean-value k-point, away from Γ, VASP relaxed eight defect structures with PBEsol, and then, with r²SCAN, the best at each charge that the defect held. A relaxation stops, often at its first step in the second functional, once it is predicted to gain under 4 meV more in the first or 8 meV in the second, and that gain is counted. One that runs out of steps may have up to 50 meV left. The size correction (after Kumagai and Oba) uses a static permittivity of 9.1 to 9.7 by axis.", "A shallow level's depth isn't the hybrid's own, since the model takes its mass and permittivity from the study in r²SCAN.", "The remaining notes are on the crystal's structure and ground state.", "r²SCAN puts Cu's and Ag's filled d levels too high, so such a compound's gap is typically 0.6 to 1.1 eV too narrow, and can close."], "caution": "Some of these results are doubtful; see the notes after them.", "structure": {"cell": {"a": 7.049, "b": 8.297, "c": 6.744}, "sites": [["Ag", "4a", 0.0883, 0.124, 0], ["In", "4a", 0.0771, 0.6258, -0.0046], ["S", "4a", 0.0719, 0.6217, 0.3637], ["S", "4a", 0.0892, 0.1285, 0.3786]], "relaxed_in": "r²SCAN", "starting_structure": "a measured one from the Crystallography Open Database"}, "values": {"host_band_gap_eV": 1.6, "stable_charges": [0, -1], "transition_levels": [{"charges": "0/-1", "above_valence_band_eV": 0.08, "below_conduction_band_eV": 1.52, "kind": "shallow acceptor"}]}, "ground_state": {"method": "r²SCAN", "program": "our DFT code", "energy_above_hull_meV_per_atom": 0, "magnetic_order": "none"}, "notes_on_the_results": {"notes": ["VASP then ran HSE06 on three of the defect's structures and on the perfect cell, with the atoms held. Those are the states that were stable in r²SCAN or might become so, and the hybrid hasn't tested any other charge. The valence-band top is the perfect cell's highest level, moved by r²SCAN's step from its k-point to the true top, and the gap of 1.6 eV is HSE06's by our DFT code.", "As the Fermi level rises through the gap, the defect's charge goes from 0 to −1. (0/−1) is shallow: no deeper state of its hole was found, and a hydrogen-like model with a calculated band mass of 0.54 free-electron masses binds it by roughly 0.084 eV. No positive state was found to be stable in the gap (though the crossing (+1/−1) lies only 0.03 eV inside the valence band).", "Counting from the valence-band top, the study from r²SCAN's energies, in the same gap, has (0/−1) shallow, about 0.084 eV from the valence-band top by a hydrogen-like model.", "At a charge of −1, its 4 nearest S (at first 2.56 Å away) move about 0.1 Å inwards.", "In HSE06 some of the charge is in a band at a charge of 0, so that state is left out.", "These further numbers aren't settled. A state at a charge of 0 isn't counted, since some of the charge is in a band. If it is counted, then by HSE06's own states, at +1, 0 and −1, (0/−1) lies 0.07 eV above the valence-band top. The energy of so spread a hole depends on the cell. At its one k-point, the perfect crystal's highest filled level lies 0.18 eV below the valence-band top, and the hole gains up to 0.11 eV by exchange with itself.", "Another form of this crystal is 1 meV per atom lower, so this one may be unstable to a distortion that this supercell can't hold."]}, "run_times": {"this_property": ["Our DFT code, r²SCAN single point (16 atoms, 36 k-points): 14 s on 4 vCPUs (AMD EPYC).", "Our DFT code, HSE06 single point (16 atoms, 54 k-points): 3.7 min on 16 vCPUs (AMD EPYC).", "Our DFT code, r²SCAN single point with band energies (16 atoms, 54 k-points, bands at 4 k-points): 22 s on 4 vCPUs (AMD EPYC).", "Our DFT code, r²SCAN DFPT Γ-point phonons, permittivity and Born charges with their ground state (16 atoms, 72 k-points, 294-point k-mesh for the density and further k-points of its own for the field's response): 3.9 min on 16 vCPUs (AMD EPYC).", "pydefect, finite-size charge corrections, 10 runs: 2 s each on 4 vCPUs, summing to 20 s.", "Its runs, timed or not, include those on the perfect crystal, and the semilocal search for the defect's structures."]}}